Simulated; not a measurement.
{"step": "RhF* → Rh* + F*", "face": "RhAl(110)", "about": "Part of a network of reactions for the thermal atomic layer deposition of RhAl on itself. The slab was cut from the crystal at rev-vdW-DF2's lattice (a = 2.990 Å), and is 6.4 Å thick, with its lowest 50% of atoms held and Al and Rh outermost. In rev-vdW-DF2 it had the lowest surface energy of 8 endings of 5 low-index faces that aren't polar, each in its smallest cell, at chemical potentials midway between those of the film's equilibria with its two neighbouring solids. In rev-vdW-DF2's tests of this slab with Cl, CO and an adatom, a finer k-mesh than the energies' moved an energy of adsorption by up to 0.04 eV (2.3%), a wider cell (where the site was the same) by 0.009 eV (0.5%), and more held layers by 0.06 eV (3.7%), where the percentages are of those energies' mean size.", "method": "Plane-wave PAW DFT in our DFT code. rev-vdW-DF2 made the structures and vibrations, from starts that learned potentials proposed, and r²SCAN+rVV10, optB88-vdW and RPBE are single points on those structures. optB88-vdW is close kin to rev-vdW-DF2, so their agreement shows little, and RPBE has no dispersion, so it binds large fragments too weakly. A star marks what is adsorbed. Each fragment is alone in its cell on a clean face, where a film that grows is crowded and rough. Energies are electronic, with no zero-point energy unless they say so. The slab is Al32Rh32, with its lowest 32 atoms held, in a cell of 1.01 nm² by 22.5 Å, with a dipole correction. Its k-mesh is 2×2 shifted for structures and 3×3 for energies, which are extrapolated from a Gaussian smearing of 0.2 eV. Each energy had a search for lower electronic states. rev-vdW-DF2's also tested for a magnet, and the other methods have spin only where it found one. Wavenumbers are with the slab held still, so by the reduced mass the stretch of a bond to one of its atoms is too low, by up to about half where that atom is much the lighter. Reactants and products are each at their lowest found, and apart, from runs that aren't among those timed here. Atoms count as bonded within 1.22 times the sum of their covalent radii plus 0.1 Å, and hollows of different stacking aren't told apart.", "search": "The learned potential PET-MAD began 18 scans and 40 guesses with the bonds half made, and refined the lowest, which it also tried at 24 other places. Another learned potential climbed from 32 copies of the lowest tops. DFT tried 2 of the lowest paths, and a lower one may exist. Moves between sites and conformers are taken to be faster than the step. One calculator jumped between all these structures, which is the likely cause of any warning on its trajectory's energy.", "known_errors": ["Against 15 barriers of small molecules on Ru, Rh, Ir and NiAl, derived from measurements (three are those of functionals that match molecular beams, one of them RPBE), the mean absolute error was 0.41 eV (46% of the mean size) in rev-vdW-DF2, 0.50 (55%) in r²SCAN+rVV10, 0.35 (39%) in optB88-vdW and 0.16 (18%) in RPBE. On average rev-vdW-DF2 put the 7 from the gas 0.56 eV (77%) too low, the 5 splittings on the surface 0.29 eV (31%) too low and the 3 recombinations 0.28 eV (22%) too high. In rev-vdW-DF2, 29 differences between them of over 0.2 eV (0.87 on average) were 58% off, and 86% had the right sign. So rev-vdW-DF2 missed our pass mark (0.2 eV and 25%, with differences under 50% off and 85% right in sign). RPBE met it. Trends between faces are barely tested. No measured case had a halogen, a precursor or a large ligand, or was on Mo or a silicide.", "In all 26 whole reactions that were checked against tabulated enthalpies (of metal halides, carbonyls and RuO₄), all four methods put the way from the gaseous precursor to the film too far uphill, by a mean 1.6 to 1.9 eV a molecule (47% to 57% of the mean size). Their spread doesn't show this error, and how it's shared among the steps is unknown.", "A random 162 steps were searched again on PET-MAD alone, about three times as hard and from another seed. In rev-vdW-DF2 its top was over 0.1 eV lower (about 14% of a typical barrier) in 24, and that much higher in 11. Only 10 of the lower ones were converged saddles that lead to the products, and those were at most 0.5 eV lower.", "As a test of the program alone, VASP made r²SCAN+rVV10 single points on the same structures for 1099 steps of smaller fragments without spin. Its barriers differed from our DFT code's by a mean 0.004 eV (0.6% of their mean size), and by at most 0.03."], "outcome": "The top is a saddle that was converged on DFT's forces, with a negative curvature along its mode. DFT relaxations from its two sides gave the structures before and after it. Those could stop at 0.05 eV/Å, so either may be a shelf and no true minimum.", "top_above_the_reactants_eV": {"rev-vdW-DF2": 0.41, "r²SCAN+rVV10": 0.35, "optB88-vdW": 0.38, "RPBE": 0.5, "range": "0.15 eV, 37% of their mean size (0.06 eV without RPBE)"}, "reaction_energy_eV": {"rev-vdW-DF2": -0.54, "r²SCAN+rVV10": -0.56, "optB88-vdW": -0.63, "RPBE": -0.52, "range": "0.11 eV, 20% of their mean size (0.09 eV without RPBE)", "signs": "agree"}, "rates": {"about": "By transition-state theory, at kT/h over the highest in free energy of the top and the two sides, with no tunnelling, diffusion or count of equivalent paths. Where two fragments meet, a constant is per site, and is to be multiplied by both coverages. The adsorbate's atoms vibrate harmonically on a rigid slab, with imaginary modes and those under 50 cm⁻¹ raised to that, which understates the entropy of what is loosely bound.", "°C": [200, 300, 400], "forward": {"rev-vdW-DF2_zero_point_change_to_the_top_eV": -0.02, "rev-vdW-DF2_prefactor_over_the_top_at_300_°C_per_s": "2.7e+12", "log10_rate_constant_per_s": {"rev-vdW-DF2": [8.3, 9.0, 9.6], "r²SCAN+rVV10": [8.9, 9.5, 10.0], "optB88-vdW": [8.6, 9.3, 9.8], "RPBE": [7.3, 8.2, 8.9], "range": [1.6, 1.3, 1.1], "range_without_RPBE": [0.6, 0.5, 0.4]}}, "backward": {"rev-vdW-DF2_zero_point_change_to_the_top_eV": -0.01, "rev-vdW-DF2_prefactor_over_the_top_at_300_°C_per_s": "1.7e+12", "log10_rate_constant_per_s": {"rev-vdW-DF2": [2.2, 4.0, 5.2], "r²SCAN+rVV10": [2.6, 4.3, 5.5], "optB88-vdW": [1.6, 3.5, 4.8], "RPBE": [1.5, 3.4, 4.7], "range": [1.1, 0.9, 0.8], "range_without_RPBE": [1.0, 0.8, 0.7]}}}, "in_rev-vdW-DF2": {"apart": {"RhF*": "Rh to 2 Al and 2 Rh", "Rh*": "Rh to 2 Al and 2 Rh", "F*": "F to 1 Al"}, "along_the_path": {"before": {"eV_against_the_top_on_the_structures_mesh": -0.46, "parting_Rh1–F2_Å": 1.89, "bonded": "Rh to 2 Al and 2 Rh"}, "top": {"eV_against_the_top_on_the_structures_mesh": 0.0, "parting_Rh1–F2_Å": 2.5, "bonded": "Rh to 2 Al and 2 Rh; F to 1 Rh"}, "after": {"eV_against_the_top_on_the_structures_mesh": -1.03, "parting_Rh1–F2_Å": 4.73, "bonded": "Rh to 2 Al and 2 Rh; F to 1 Al"}}, "at_the_top": {"bonds_to_the_slab_Å": {"Rh1–Al(s)": [2.32, 2.33], "Rh1–Rh(s)": [2.59, 2.9], "F2–Rh(s)": [2.13]}, "bader_charge_e": -1.5, "bader_charges_e": {"Rh1": -0.81, "F2": -0.68}, "work_function_eV": {"clean": 5.05, "with_it": 5.1}, "d_band_centre_of_the_bonded_atoms_when_clean_eV": -1.61, "largest_move_of_a_slab_atom_Å": 0.16, "wavenumbers_cm-1": "140i 60 93 141 192 344", "structure_Å": "Rh1 0.00 0.00 1.59; F2 -1.93 1.57 1.89; Al(s) 1.14 1.16 -0.06; Al(s) -0.74 -1.48 -0.04; Rh(s) -1.57 1.10 -0.16; Rh(s) 1.88 -1.36 -0.14"}}, "run_times": ["a search for a fragment's poses with the learned potential PET-MAD (66 atoms): 139 s on 16 vCPUs (AMD EPYC).", "a search for a step's saddles with the learned potential PET-MAD (66 atoms): 271 s on 16 vCPUs (AMD EPYC).", "rev-vdW-DF2 search for a saddle and its ends in our DFT code, with the learned potential PET-MAD choosing the steps (66 atoms): 637 s on 16 vCPUs (Intel Xeon).", "rev-vdW-DF2 relaxation of a slab in our DFT code (64 atoms): 21 s on 16 vCPUs (AMD EPYC).", "rev-vdW-DF2 single point on a slab in our DFT code, with a search for lower electronic states, 3 runs (64 to 66 atoms): 12 to 313 s each on 16 vCPUs (AMD EPYC, Intel Xeon).", "r²SCAN+rVV10 single point on a slab in our DFT code, with a search for lower electronic states, 2 runs (64 to 66 atoms): 55 to 113 s each on 16 vCPUs (AMD EPYC, Intel Xeon).", "optB88-vdW single point on a slab in our DFT code, with a search for lower electronic states, 2 runs (64 to 66 atoms): 19 to 30 s each on 16 vCPUs (AMD EPYC).", "RPBE single point on a slab in our DFT code, with a search for lower electronic states, 2 runs (64 to 66 atoms): 16 to 20 s each on 16 vCPUs (AMD EPYC).", "searches for saddles and their ends with a learned potential, and not DFT (66 atoms): 5 s on one shared H100.", "rev-vdW-DF2 force constants of an adsorbate by finite differences in our DFT code (66 atoms): 185 s on 16 vCPUs (Intel Xeon)."]}